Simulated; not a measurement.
{"material": "amorphous SiO₂/largely crystalline HfO₂ with an oxide layer of 50% Ba and 50% Tl, at 10.9×10¹⁴ cations/cm²", "family": "thinner and thicker dipole layers between amorphous silica and largely crystalline hafnia", "design": {"dopant": "Tl", "codopant": "Ba", "share": 50, "cations": 12}, "added_cations_1e14_per_cm2": {"Ba": 5.44, "Tl": 5.44}, "method": "Learned potentials made this structure. NEP89 quenched the two films, and PET-MAD relaxed them, and then, with every mass set to 25 u, melted the middle of the stack at 5000 K, held it at 3200 K for 4.5 ps, cooled it to 1400 K in 9 ps and then to 100 K, and relaxed it. r²SCAN at 500 eV (PAW, Γ point, dipole correction) then relaxed it for up to 12 steps, towards 0.12 eV/Å. Atoms tagged 0 stayed where the potentials put them, and those tagged 2 moved as one body. The undoped stacks' and crystalline oxides' values were calculated beforehand in the DFT code, with the same PAW files. A threshold shift is the vacuum step of a blank, which is the same stack with a layer of HfO₂, less this stack's. The blank's layer has as many cations as this one. What HSE06 adds to the blank is taken from a blank with eight. No cell was tested for whether bonds still join the silica to the hafnia.", "check_against_measurements": "At this dose the method failed its check. With La, Al and Y, mean shifts from the blank were 0.37 V off, where predicting no shift gives 0.29, though the three came out in the measured order. From the stack with no layer, which wasn't the check's zero, they were 0.20 V off. The measured values were interpolated or scaled from other doses, and the other elements and quantities are unchecked at this one. No measured shift was compared for Ba. No measured shift was compared for Tl.", "limits": "There is no silicon channel, gate metal or fixed charge, and the layer was put at the interface by hand. The potentials have no explicit long-range electrostatics. PET-MAD's energies favour large dipoles more than r²SCAN's do, so it probably exaggerates differences between layers. The slab's free faces can set its gap. The melt's height is fixed by an assumed volume for each oxide, which the added thickness mostly repeats.", "note": "This is one small glass. Its step scatters from glass to glass by 0.6 to 1.2 V, depending on the layer, so only the mean of many is a prediction. A state's shares are as the DFT code divides it among the atoms, and another division would give other shares.", "zero_of_the_shifts": "The blank only adds HfO₂ to HfO₂, which should shift nothing, yet its vacuum step lies 0.41 ± 0.05 V from that of the stack with no layer, for an unknown cause. So the zero of these shifts is unsure by about that much, and those from the blank were mostly more negative than the measured ones.", "threshold_shift_of_all_cells_V": {"mean": -1.543, "standard_error": 0.081, "cells": 124, "mean_from_the_stack_with_no_layer": -1.138}, "r2SCAN": {"vacuum_step_hafnia_less_silica_eV": -2.816, "slab_gap_eV": 2.282, "highest_filled_state_shares": {"O": 0.68, "Si": 0.04, "Hf": 0.0, "Ba": 0.0, "Tl": 0.27}, "lowest_empty_state_shares": {"O": 0.39, "Si": 0.0, "Hf": 0.61, "Ba": 0.0, "Tl": 0.0}, "threshold_shift_V": 0.946, "largest_force_left_eV_per_angstrom": 0.757, "dopants": {"Ba": {"effective_coordination_number": 5.15, "oxygen_bond_angstrom": 2.692, "share_of_its_oxygens_on_Si": 0.43, "share_of_its_oxygens_on_Hf": 0.52}, "Tl": {"effective_coordination_number": 3.07, "oxygen_bond_angstrom": 2.543, "share_of_its_oxygens_on_Si": 0.56, "share_of_its_oxygens_on_Hf": 0.38}}, "Si_O_Si_bridges": 45, "oxygens_on_one_Si": 7, "O_O_bonds": 0}, "structure_from_the_learned_potentials": {"cell_angstrom": [10.5, 10.5, 31.0], "elements": "O Si Si O Si Si O O O O O O O O Si Si O Si O O Si O Si O O O O O O O O O Si Si Si Si O Si O O O O O O O O O Si Si Si O O Si O Si Si Si O O Si O Si O O O O O O O O Si O O O O Hf O Hf Hf O O Hf O O Hf O O O O O O O O O Hf O O O O Hf Hf O Hf Hf Hf O O Hf O Hf O O Hf Hf Hf O Hf O Hf Hf O Hf O O O O O O O O O O O O Hf O O Hf O O Hf Hf O O Ba Ba Tl O O Ba Ba Tl Tl O O Ba O Tl O Ba O O O Tl Tl", "tags": "001111010100100111101010100001111000001110011111100001000101111000001001212112212111211222221112121212211222212222211212111111122121111222211212111111111111111111111", "positions_angstrom": [[3.792, 8.636, 7.793], [7.759, 6.128, 6.06], [9.164, 1.106, 9.459], [6.917, 8.097, 12.367], [10.4, 8.815, 8.978], [2.12, 8.69, 11.198], [2.529, 9.743, 5.864], [4.008, 5.347, 10.011], [0.84, 8.974, 7.667], [9.66, 7.35, 9.198], [9.82, 1.981, 8.196], [0.315, 0.647, 6.176], [0.763, 8.954, 10.351], [5.934, 2.507, 5.77], [5.158, 8.145, 8.534], [3.855, 0.549, 11.197], [9.689, 5.337, 12.863], [3.119, 1.844, 8.834], [3.619, 0.506, 12.839], [5.305, 6.587, 8.152], [10.096, 1.313, 12.366], [7.894, 6.068, 7.671], [3.446, 5.936, 11.413], [7.062, 10.428, 5.724], [6.308, 3.312, 9.783], [6.581, 5.103, 5.612], [7.075, 1.338, 7.922], [5.059, 8.904, 5.487], [7.426, 7.683, 5.651], [5.444, 8.221, 10.122], [3.364, 9.562, 10.703], [5.4, 0.915, 10.845], [7.231, 4.436, 10.493], [0.003, 4.905, 6.199], [1.467, 10.311, 6.949], [2.9, 5.617, 5.993], [6.392, 8.9, 7.792], [5.436, 4.038, 6.077], [2.859, 4.802, 12.355], [4.669, 6.721, 12.185], [7.536, 3.85, 11.972], [0.161, 3.307, 6.046], [8.515, 2.015, 5.873], [6.658, 5.947, 10.702], [9.252, 0.028, 12.816], [10.146, 1.49, 10.73], [2.698, 3.324, 8.598], [8.646, 4.144, 13.152], [6.169, 1.658, 9.349], [7.073, 1.446, 6.303], [10.377, 5.223, 7.798], [4.625, 1.343, 8.501], [3.629, 8.592, 6.157], [8.675, 4.803, 9.77], [6.535, 8.962, 6.153], [9.963, 1.967, 6.576], [4.356, 5.309, 8.417], [1.73, 9.15, 12.717], [9.2, 5.596, 5.478], [2.109, 0.098, 13.482], [2.871, 1.579, 10.468], [5.979, 7.29, 11.362], [9.331, 10.014, 9.052], [1.372, 5.433, 5.525], [4.016, 4.548, 5.406], [2.956, 5.472, 7.619], [5.168, 4.098, 7.693], [2.117, 0.875, 8.023], [1.145, 1.271, 12.864], [3.246, 7.139, 5.585], [9.157, 5.873, 8.651], [7.694, 1.266, 10.15], [4.463, 7.306, 25.594], [10.069, 1.504, 20.739], [0.965, 10.12, 25.549], [6.26, 9.905, 21.456], [4.411, 8.878, 21.959], [0.965, 3.5, 24.059], [4.465, 8.752, 24.072], [9.662, 3.86, 19.742], [6.217, 4.915, 23.577], [2.853, 5.01, 21.365], [10.39, 6.647, 20.659], [7.765, 5.985, 21.02], [4.464, 3.5, 24.061], [6.024, 8.86, 19.809], [0.98, 1.848, 18.099], [6.216, 10.165, 23.587], [0.964, 4.866, 25.534], [7.962, 10.12, 25.548], [7.967, 4.867, 25.534], [2.715, 4.914, 23.578], [8.022, 3.594, 21.959], [9.818, 9.317, 19.691], [2.899, 10.287, 21.51], [7.962, 2.062, 25.59], [2.48, 6.631, 20.239], [7.962, 7.307, 25.593], [4.876, 1.491, 18.353], [6.213, 6.162, 25.164], [6.442, 0.512, 17.101], [4.462, 2.06, 25.592], [0.965, 8.754, 24.074], [0.957, 2.651, 19.796], [8.173, 2.392, 20.042], [2.715, 2.385, 23.777], [9.715, 7.639, 23.782], [7.964, 8.753, 24.073], [9.713, 10.166, 23.592], [6.294, 4.802, 21.475], [6.213, 7.639, 23.781], [2.714, 10.166, 23.59], [9.714, 6.161, 25.164], [9.713, 0.918, 25.173], [2.714, 6.162, 25.164], [0.996, 9.332, 21.818], [9.561, 5.086, 21.394], [0.964, 2.062, 25.589], [9.526, 10.186, 21.43], [6.214, 0.915, 25.171], [7.566, 9.37, 16.98], [0.968, 8.071, 19.814], [4.401, 7.276, 18.03], [7.686, 0.793, 21.157], [1.031, 4.066, 21.766], [6.258, 3.364, 20.006], [4.774, 0.838, 21.272], [9.713, 2.387, 23.778], [4.468, 10.118, 25.546], [4.798, 6.063, 21.0], [4.465, 4.866, 25.534], [7.071, 1.568, 15.617], [1.041, 7.984, 17.895], [2.452, 1.486, 20.59], [4.338, 7.724, 19.885], [9.715, 4.914, 23.577], [6.212, 2.386, 23.778], [7.963, 3.501, 24.06], [2.715, 7.64, 23.782], [4.385, 3.67, 21.903], [4.395, 2.37, 20.027], [2.714, 0.917, 25.172], [7.994, 8.916, 21.997], [0.964, 7.306, 25.593], [5.739, 7.769, 15.697], [2.892, 10.447, 17.324], [6.239, 4.279, 16.81], [2.323, 7.097, 11.105], [4.433, 5.28, 15.747], [9.906, 10.202, 17.174], [9.407, 7.896, 12.278], [1.193, 4.437, 13.972], [7.93, 7.476, 18.81], [2.852, 3.858, 19.659], [7.848, 4.301, 14.532], [6.847, 0.879, 13.086], [9.469, 2.663, 13.113], [1.12, 3.942, 10.138], [2.836, 9.204, 19.82], [2.565, 5.712, 17.366], [1.916, 10.449, 15.033], [7.963, 1.461, 18.369], [4.999, 10.038, 16.154], [4.784, 3.938, 13.819], [9.064, 2.938, 16.104]]}, "structure_after_r2SCAN": {"cell_angstrom": [10.5, 10.5, 31.0], "elements": "O Si Si O Si Si O O O O O O O O Si Si O Si O O Si O Si O O O O O O O O O Si Si Si Si O Si O O O O O O O O O Si Si Si O O Si O Si Si Si O O Si O Si O O O O O O O O Si O O O O Hf O Hf Hf O O Hf O O Hf O O O O O O O O O Hf O O O O Hf Hf O Hf Hf Hf O O Hf O Hf O O Hf Hf Hf O Hf O Hf Hf O Hf O O O O O O O O O O O O Hf O O Hf O O Hf Hf O O Ba Ba Tl O O Ba Ba Tl Tl O O Ba O Tl O Ba O O O Tl Tl", "tags": "001111010100100111101010100001111000001110011111100001000101111000001001212112212111211222221112121212211222212222211212111111122121111222211212111111111111111111111", "positions_angstrom": [[3.792, 8.636, 7.793], [7.759, 6.128, 6.06], [9.206, 1.068, 9.44], [7.041, 7.916, 12.329], [10.387, 8.803, 8.948], [2.173, 8.594, 11.046], [2.529, 9.743, 5.864], [4.076, 5.254, 10.016], [0.84, 8.974, 7.667], [9.65, 7.342, 9.207], [9.82, 1.981, 8.196], [0.315, 0.647, 6.176], [0.775, 8.91, 10.303], [5.934, 2.507, 5.77], [5.158, 8.145, 8.534], [3.918, 0.449, 11.074], [9.881, 5.18, 12.89], [3.127, 1.848, 8.822], [3.732, 0.284, 12.718], [5.305, 6.587, 8.152], [10.205, 1.091, 12.286], [7.894, 6.068, 7.671], [3.499, 5.89, 11.38], [7.062, 10.428, 5.724], [6.344, 3.261, 9.841], [6.581, 5.103, 5.612], [7.075, 1.338, 7.922], [5.059, 8.904, 5.487], [7.426, 7.683, 5.651], [5.516, 8.203, 10.123], [3.37, 9.505, 10.516], [5.474, 0.765, 10.749], [7.296, 4.376, 10.516], [0.003, 4.905, 6.199], [1.467, 10.311, 6.949], [2.9, 5.617, 5.993], [6.392, 8.9, 7.792], [5.436, 4.038, 6.077], [2.906, 4.792, 12.357], [4.703, 6.714, 12.144], [7.665, 3.899, 12.028], [0.161, 3.307, 6.046], [8.515, 2.015, 5.873], [6.657, 5.86, 10.656], [9.39, -0.231, 12.646], [10.271, 1.355, 10.669], [2.666, 3.32, 8.622], [8.862, 3.946, 13.146], [6.205, 1.621, 9.353], [7.073, 1.446, 6.303], [10.377, 5.223, 7.798], [4.625, 1.343, 8.501], [3.629, 8.592, 6.157], [8.716, 4.791, 9.775], [6.535, 8.962, 6.153], [9.963, 1.967, 6.576], [4.356, 5.309, 8.417], [1.844, 8.93, 12.607], [9.2, 5.596, 5.478], [2.264, -0.16, 13.385], [2.935, 1.555, 10.472], [6.032, 7.206, 11.308], [9.308, 9.981, 9.006], [1.372, 5.433, 5.525], [4.016, 4.548, 5.406], [2.956, 5.472, 7.619], [5.168, 4.098, 7.693], [2.117, 0.875, 8.023], [1.229, 1.0, 12.895], [3.246, 7.139, 5.585], [9.157, 5.873, 8.651], [7.762, 1.253, 10.146], [5.705, 6.118, 25.078], [11.262, 0.319, 20.236], [2.207, 8.932, 25.033], [7.487, 8.697, 20.93], [5.65, 7.674, 21.451], [2.207, 2.313, 23.543], [5.707, 7.564, 23.556], [10.868, 2.676, 19.24], [7.459, 3.728, 23.062], [4.093, 3.848, 20.856], [11.626, 5.416, 20.024], [8.987, 4.79, 20.476], [5.706, 2.312, 23.545], [7.253, 7.655, 19.289], [2.154, 0.67, 17.678], [7.459, 8.978, 23.072], [2.206, 3.678, 25.018], [9.204, 8.932, 25.033], [9.209, 3.679, 25.018], [3.957, 3.726, 23.062], [9.25, 2.404, 21.448], [10.996, 8.129, 19.202], [4.142, 9.093, 20.991], [9.204, 0.874, 25.074], [3.699, 5.505, 19.798], [9.204, 6.119, 25.077], [5.946, 0.196, 17.922], [7.456, 4.974, 24.648], [7.417, -0.504, 16.54], [5.704, 0.872, 25.076], [2.207, 7.566, 23.558], [2.171, 1.495, 19.349], [9.372, 1.211, 19.524], [3.957, 1.198, 23.261], [10.957, 6.451, 23.267], [9.206, 7.565, 23.557], [10.955, 8.978, 23.077], [7.522, 3.611, 20.947], [7.456, 6.451, 23.265], [3.956, 8.979, 23.074], [10.956, 4.973, 24.648], [10.955, -0.269, 24.657], [3.956, 4.974, 24.648], [2.222, 8.127, 21.307], [10.778, 3.918, 20.858], [2.206, 0.874, 25.073], [10.741, 9.013, 20.925], [7.456, -0.273, 24.655], [8.569, 8.395, 16.288], [2.174, 6.932, 19.313], [5.576, 6.103, 17.498], [8.898, -0.422, 20.6], [2.259, 2.896, 21.28], [7.462, 2.134, 19.528], [5.996, -0.361, 20.782], [10.955, 1.199, 23.263], [5.71, 8.93, 25.03], [6.027, 4.848, 20.423], [5.707, 3.678, 25.019], [7.794, 0.907, 15.263], [2.278, 6.892, 17.398], [3.658, 0.312, 20.148], [5.547, 6.537, 19.337], [10.957, 3.726, 23.061], [7.454, 1.199, 23.262], [9.205, 2.313, 23.544], [3.957, 6.452, 23.266], [5.617, 2.491, 21.414], [5.584, 1.179, 19.556], [3.956, -0.271, 24.656], [9.221, 7.728, 21.495], [2.206, 6.118, 25.077], [6.594, 6.633, 15.018], [3.909, 9.308, 16.756], [6.712, 3.228, 16.283], [2.377, 7.005, 10.924], [5.036, 4.465, 15.084], [10.923, 9.236, 16.743], [9.599, 7.662, 12.107], [1.366, 4.555, 14.075], [9.098, 6.359, 18.121], [4.057, 2.686, 19.186], [8.244, 4.075, 14.632], [6.843, -0.006, 13.005], [9.636, 2.477, 13.001], [1.103, 3.899, 10.161], [4.068, 8.054, 19.288], [3.523, 4.584, 16.946], [2.238, 10.052, 14.914], [9.054, 0.351, 17.83], [5.999, 9.166, 15.412], [4.865, 3.327, 13.089], [9.792, 2.166, 15.774]]}, "run_times": ["melt and quench of 2 cells with the learned potential PET-MAD, 64 runs (165 atoms): 3,746 to 5,618 s each on 4 vCPUs (AMD EPYC).", "r²SCAN relaxation, 124 runs (165 atoms): 135 to 843 s each on 16 vCPUs (AMD EPYC, Intel Xeon).", "HSE06 single point, 4 runs (165 atoms): 507 to 550 s each on 16 vCPUs (AMD EPYC)."]}